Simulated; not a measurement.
{"formula": "Sc2FeCu", "space_group": "Fm-3m", "property": "relaxed structure and formation energy", "method": {"name": "r²SCAN", "program": "dft", "known_error": "On magnetic metals in our tests, it missed measured formation enthalpies by 0.08 eV per atom and volumes by 2% on average. Its competing phases and elements may have used any of our builds. Put on one zero, their energies agreed within 0.13 meV per atom in nine of ten, but about one magnetic run in fifty ended in another state."}, "notes": ["A learned potential took the relaxation's first steps, and DFT finished it. No distortion of lower symmetry was looked for, except any that an order of spins or orbitals brings, so the crystal may be unstable against one.", "The hull is built from a list of measured and predicted phases of these elements, in the same method. Most of those were relaxed by a learned potential and then loosely by DFT, which in a few left the potential's cell as it was.", "In our tests the cohesive energies of 22 transition metals missed by 0.4 eV per atom on average, and a compound carries its elements' errors in proportion.", "The states at the Fermi level are averaged over about 0.1 eV.", "The formation energy is relative to hcp Sc (ferromagnetic in r²SCAN, unlike the real metal; the moments lower that metal by about 40 meV per Sc atom), ferromagnetic bcc Fe and fcc Cu.", "Our list of phases has no other structure of this formula, so none was compared.", "r²SCAN puts the magnetic metals Cr, Fe and Co too low in energy beside many of their compounds, so one that has been made can seem unstable, most of all where that element is among its competing phases. In our tests, the formation energies of CoSb, Co₂P, Zr₂Co, HfCo₂, FeGe, FeSi and Cr₃Si lay about 0.1 to 0.2 eV per atom above measured ones, but those of Pt's alloys with Cr or Fe (CrPt₃, FePt, FePt₃ and Fe₃Pt) lay about as far below.", "r²SCAN can give a metal moments that are too large, or that the real one lacks, and can choose the wrong order."], "caution": "Some of these results are doubtful; see the notes after them.", "structure": {"cell": {"a": 6.407}, "sites": [["Sc", "8c", 0.25, 0.25, 0.25], ["Fe", "4a", 0, 0, 0], ["Cu", "4b", 0.5, 0.5, 0.5]], "relaxed_in": "r²SCAN", "before_relaxation": {"source": "a calculated one from the Alexandria database", "space_group": "Fm-3m", "cell": {"a": 6.359}, "sites": [["Sc", "8c", 0.25, 0.25, 0.25], ["Fe", "4a", 0, 0, 0], ["Cu", "4b", 0.5, 0.5, 0.5]]}}, "values": {"formation_energy_eV_per_atom": -0.053, "energy_above_hull_meV_per_atom": 153, "cohesive_energy_eV_per_atom": 4.21, "band_gap_eV": 0.0, "states_at_fermi_level_per_eV_per_atom": 0.93, "unenhanced_sommerfeld_coefficient_mJ_per_K2_per_mol_of_atoms": 2.19, "density_g_per_cm3": 5.29, "volume_Å3_per_atom": 16.44, "magnetic_order": "antiferromagnetic", "kind_of_order_is_decided_in_this_method": true, "net_moment_μB_per_formula_unit": 0.0, "dimensions_of_bonding": 3, "is_polar": false, "nearest_neighbours_Å": {"Sc–Cu": 2.77, "Sc–Fe": 2.77}, "neighbours": {"Sc": "4 Cu at 2.77 Å, 4 Fe at 2.77 Å and 6 Sc at 3.20 Å", "Fe": "8 Sc at 2.77 Å and 6 Cu at 3.20 Å", "Cu": "8 Sc at 2.77 Å and 6 Fe at 3.20 Å"}, "lowest_mixture_of_other_formulas": [{"formula": "Sc2Cu", "space_group": "Pnma", "share_of_atoms": 0.375, "formation_energy_eV_per_atom": -0.205, "structure_is_by_analogy": true}, {"formula": "ScFe2", "space_group": "Fd-3m", "share_of_atoms": 0.375, "formation_energy_eV_per_atom": -0.164, "structure_is_from": "the Materials Project"}, {"formula": "ScCu", "space_group": "Pm-3m", "share_of_atoms": 0.25, "formation_energy_eV_per_atom": -0.27, "structure_is_from": "the Materials Project"}], "energy_above_that_mixture_meV_per_atom": 153}, "notes_on_the_results": {"notes": ["The relaxed crystal is itself among the listed phases, one built by analogy with a form of Sc₂RuCu.", "In its magnetic order, a distortion strains the crystal by up to 0.4%, which is averaged out in the structure that is given."]}, "run_times": {"relaxation_and_ground_state": ["The learned potential PET-OMat, first guess at the structure, which DFT may not use (4 atoms): 12 s on 4 vCPUs (AMD EPYC).", "r²SCAN single point, 10 runs: from 5 s (4 atoms, 8×8×8 k-mesh, light settings) to 51 s (8 atoms, 640 k-points, spin-polarised) on 4 vCPUs (Intel Xeon), summing to 3.6 min.", "r²SCAN single point (8 atoms, 864 k-points, spin-polarised): 10 s on 16 vCPUs (AMD EPYC).", "r²SCAN relaxation (4 atoms, 9×9×9 k-mesh, spin-polarised, 4 steps): 13 s on 4 vCPUs (Intel Xeon).", "r²SCAN relaxation, 4 runs (spin-polarised): from 11 s (4 atoms, 15×15×15 k-mesh, 2 steps) to 34 s (8 atoms, 864 k-points, 6 steps) on 16 vCPUs (Intel Xeon), summing to 89 s.", "r²SCAN single point, 2 runs (4 atoms, spin-polarised, light settings): 11 s (432 k-points) and 14 s (8×8×8 k-mesh) on 4 vCPUs (Intel Xeon).", "r²SCAN single point with band energies (8 atoms, 640 k-points, bands at 160 k-points, spin-polarised): 15 s on 16 vCPUs (Intel Xeon).", "Together these used 48 vCPU-minutes."]}}